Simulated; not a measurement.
{"formula": "Ca3AlN3", "space_group": "P2_1/c", "property": "point defect", "of": {"defect": "Ca on Al's site"}, "method": {"name": "HSE06 supercell at one k-point, with the atoms held where r²SCAN left them after a search in PBEsol, and corrected for its size", "program": "VASP 6.6.1, with our DFT code for the band gap and the permittivities, and pydefect 0.10.1 for the correction", "known_error": "This sort of defect wasn't checked systematically, but donors' levels deeper than 0.1 eV were 0.3 eV from measured ones on average, and anion vacancies' 0.5 eV; it binds localised holes less deeply than our study in r²SCAN, by up to 2 eV in the widest gaps."}, "notes": ["Charges from +3 to −1 were calculated, in a supercell of 112 atoms whose images lie 12.2 Å apart. There, at one mean-value k-point, away from Γ, VASP relaxed 17 defect structures with PBEsol, and then, with r²SCAN, the best at each charge that the defect held. A relaxation stops, often at its first step in the second functional, once it is predicted to gain under 4 meV more in the first or 8 meV in the second, and that gain is counted. One that runs out of steps may have up to 50 meV left. The size correction (after Kumagai and Oba) uses a static permittivity of 15 to 22 by axis.", "VASP then ran HSE06 on six of the defect's structures and on the perfect cell, with the atoms held. Those are the states that were stable in r²SCAN or might become so, and the hybrid hasn't tested any other charge. The valence-band top is the perfect cell's highest level, moved by r²SCAN's step from its k-point to the true top, and the gap of 3.6 eV is HSE06's by our DFT code.", "Each charge's spin was chosen at a k-point that splits degenerate levels, and in PBEsol unless another came close there, so a higher one may be the true one. Only the nearest neighbours are listed, so longer bonds may be left out.", "The remaining notes are on the crystal's structure and ground state.", "The gap in r²SCAN is typically 20 to 30% too narrow, by our tests."], "caution": "Some of these results are doubtful; see the notes after them.", "structure": {"cell": {"a": 6.854, "b": 6.099, "c": 9.761, "beta": 93.83}, "sites": [["Ca", "4e", 0.076, 0.1419, 0.1495], ["Ca", "4e", 0.3529, 0.7175, 0.8047], ["Ca", "4e", 0.3729, 0.2069, 0.9238], ["Al", "4e", 0.1601, 0.5904, 0.0601], ["N", "4e", 0.1033, 0.0389, 0.3823], ["N", "4e", 0.2585, 0.6242, 0.5288], ["N", "4e", 0.3397, 0.0685, 0.6762]], "relaxed_in": "r²SCAN", "starting_structure": "a calculated one from the Materials Project"}, "values": {"host_band_gap_eV": 3.64, "stable_charges": null, "transition_levels": [{"charges": "+3/+2", "above_valence_band_eV": 0.42, "below_conduction_band_eV": 3.22}, {"charges": "+2/0", "above_valence_band_eV": null, "below_conduction_band_eV": null}, {"charges": "0/-1", "above_valence_band_eV": 0.65, "below_conduction_band_eV": 2.99}]}, "ground_state": {"method": "r²SCAN", "program": "our DFT code", "energy_above_hull_meV_per_atom": 0, "magnetic_order": "none"}, "notes_on_the_results": {"notes": ["At a charge of +1 it was run only without spin, between two states that have spin. So a lower state there may have been missed, and the level that skips it isn't settled.", "As the Fermi level rises through the gap, the defect's charge seems to go from +3 to +2, then 0, then −1. (+3/+2) lies 0.42 eV above the valence-band top and 3.22 eV below the conduction-band bottom. (+2/0) isn't settled, and came out 0.49 eV above the valence-band top and 3.15 eV below the conduction-band bottom. It takes more than one electron at once (negative U), and there the charge +1 lies 0.31 eV higher. (0/−1) lies 0.65 eV above the valence-band top and 2.99 eV below the conduction-band bottom.", "Counting from the valence-band top, the study from r²SCAN's energies, in the same gap, has (+3/0) at 0.42 eV; (0/−1) at 0.79 eV. That study's energy at a charge of 0 isn't plain r²SCAN's, whose self-interaction tends to spread a carrier. The trapped hole's energy is taken from its orbital, as calculated in the same structure without that carrier.", "At a charge of −1, it has 4 N at 2.21 to 2.26 Å, where Al had 4 N at 1.88 to 1.95 Å. At a charge of 0, with one unpaired electron and 71% of the atoms' spin on one N, it has 4 N at 2.17 to 2.25 Å, where Al had 4 N at 1.88 to 1.95 Å, and lies 0.3 Å off the site. At a charge of +2, with one unpaired electron and 83% of the atoms' spin on two N, it has 4 N at 2.17 to 2.26 Å, where Al had 4 N at 1.88 to 1.95 Å, and lies 0.5 Å off the site, and one N atom has moved 1.6 Å off its site, and two N have formed a bond of 1.40 Å. At a charge of +3, with two unpaired electrons and 82% of the atoms' spin on two N, it has 4 N at 2.14 to 2.30 Å, where Al had 4 N at 1.88 to 1.95 Å, and lies 0.7 Å off the site, and one N atom has moved 1.6 Å off its site, and two N have formed a bond of 1.32 Å.", "At a charge of +3, HSE06 leaves a force of 1.7 eV/Å, net of any in the perfect cell, on an atom, so that state might gain up to some tenths of an eV by relaxing. With self-interaction taken out, the study in r²SCAN traps a hole 0.79 eV from the valence-band top, at a charge of 0. Methods can differ by half an eV or more on such a carrier, even on one structure.", "HSE06 often makes so wide a gap too narrow, by a few tenths of an eV or, in the widest, by over 2 eV, so levels may lie further from one edge or both than is given, and one just inside the true gap may be missed."]}, "run_times": {"this_property": ["Our DFT code, r²SCAN single point (28 atoms, 24 k-points): 16 s on 4 vCPUs (AMD EPYC).", "Our DFT code, HSE06 single point with band energies (28 atoms, 18 k-points, bands at 6 k-points): 2.1 min on 16 vCPUs (AMD EPYC).", "Our DFT code, r²SCAN single point with band energies (28 atoms, 48 k-points, bands at 4 k-points): 11 s on 16 vCPUs (AMD EPYC).", "Our DFT code, r²SCAN DFPT Γ-point phonons, permittivity and Born charges with their ground state (28 atoms, 24 k-points, further k-points of its own for the field's response): 81 s on 16 vCPUs (AMD EPYC).", "pydefect, finite-size charge corrections, 30 runs: 2 to 4 s each on 4 vCPUs, summing to 75 s.", "Its runs, timed or not, include those on the perfect crystal, and the semilocal search for the defect's structures."]}}